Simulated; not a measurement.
{"formula": "Cs3RbF4", "space_group": "I4/mmm", "property": "effective masses", "method": {"name": "r²SCAN without spin–orbit coupling or phonons, as the bare bands' conductivity masses, averaged over each edge's carriers at 300 K", "program": "The DFT code and BoltzTraP2 26.3.1", "known_error": "In our tests against HSE06 with spin–orbit coupling, r²SCAN's mean masses were 8% off for the electrons of 12 semiconductors and 13% off for the holes of nine, which were mostly too light."}, "notes": ["A carrier's mass is the harmonic mean over directions.", "The distance to the next band is the least at one k-point, among the states within 0.1 eV of the edge.", "Coordinates of k are in the reciprocal axes of the conventional cell.", "The remaining notes are on the crystal's structure and ground state.", "The gap of a halide in r²SCAN is typically 25 to 35% too narrow, by our tests."], "structure": {"cell": {"a": 5.93, "c": 11.863}, "sites": [["Cs", "2a", 0, 0, 0], ["Cs", "4d", 0, 0.5, 0.25], ["Rb", "2b", 0, 0, 0.5], ["F", "4c", 0, 0.5, 0], ["F", "4e", 0, 0, 0.2621]], "relaxed_in": "r²SCAN", "starting_structure": "a calculated one from the Alexandria database"}, "values": {"electron_mass_mₑ": 0.44, "electron_density_of_states_mass_mₑ": 0.44, "effective_density_of_conduction_states_at_300_K_per_cm3": 7.2e+18, "conduction_bottom_at": "Γ", "distance_to_the_next_conduction_band_eV": 0.35, "hole_mass_mₑ": 2.2, "hole_masses_by_direction_mₑ": {"in the ab plane": 1.6, "along c": 9.4}, "hole_density_of_states_mass_mₑ": 7.6, "effective_density_of_valence_states_at_300_K_per_cm3": 5.2e+20, "valence_top_at": "zone-boundary point k = (0, 0, 1)", "distance_to_the_next_valence_band_eV": 0.0}, "ground_state": {"method": "r²SCAN", "program": "dft", "energy_above_hull_meV_per_atom": 8, "magnetic_order": "none"}, "notes_on_the_results": {"notes": ["Two bands meet at the valence top, to within 5 meV."]}, "run_times": {"this_property": ["r²SCAN single point with band energies, 3 runs (8 atoms, 75 k-points): from 7 s (bands at 1 k-point) to 20 s (bands at 114 k-points) on 4 vCPUs (Intel Xeon), summing to 41 s.", "r²SCAN single point with band energies, 4 runs (8 atoms, 75 k-points): from 4 s (bands at 260 k-points) to 16 s (bands at 320 k-points) on 16 vCPUs, summing to 35 s.", "BoltzTraP2, band interpolation and Boltzmann transport (8 atoms, 12 bands, 554 irreducible k-points): 19 s on 4 vCPUs (AMD EPYC).", "Together these used 13 vCPU-minutes."]}}